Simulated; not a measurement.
{"formula": "Sc2Fe5GeB2", "space_group": "P4/mbm", "property": "orbital make-up of the electronic states", "method": {"name": "r²SCAN, with Löwdin's projections of the states", "program": "our DFT code", "known_error": "In our tests on 61 crystals, our DFT code and VASP agreed within 0.05 eV on a centre and 1 point on a share nine times in ten, but another choice of orbitals often changes a share by 10 to 60% of itself, and typically moves a centre by 0.1 eV, or by 0.3 for an early metal's d and 0.7 for a metal's p."}, "notes": ["Our DFT code projects the states on free atoms' orbitals, made orthogonal by Löwdin's method, and our own script averages over energy, so counts and shares are approximate.", "A shell's centre is the mean energy of the middle 80% of its filled states, over all its element's atoms, and its marks are the means around their 10% and 90% points. Its count includes its share of the bonds, so a formally empty shell has one too.", "Energies are from the Fermi level, and states are counted down to −12 eV, or −17 for Sc 3d, Ge 4s, Ge 4p and B 2p. A shell may have gaps between its marks, so its centre is a mean and needn't be a level. Weight in a distant band can pull a mark far out, and the centre too.", "Densities of states are of both spins, and are converged to about 5%, except beside narrow peaks and in dips. Those at the Fermi level are averaged over about 0.1 eV, so beside a steep edge they take in its tail.", "The rest of the states lies in shells that aren't named, such as most elements' outer s, or in no orbital, as between the atoms. Most metals' empty p shells aren't projected on, so their neighbours' counts and shares take in part of that weight.", "The d shell of Sc is wide enough to take in part of the neighbours' states, so its weight in the filled states and at the Fermi level can be too high.", "The remaining notes are on the crystal's structure and ground state.", "r²SCAN puts the magnetic metals Cr, Fe and Co too low in energy beside many of their compounds, so one that has been made can seem unstable, most of all where that element is among its competing phases.", "r²SCAN can give a metal moments that are too large, or that the real one lacks, and can choose the wrong order."], "values": {"filled_shells": {"Sc 3d": {"electrons_per_atom": 2.0, "centre_eV": -2.44, "lower_mark_eV": -6.3, "upper_mark_eV": -0.6}, "Fe 3d": {"electrons_per_atom": 6.8, "centre_eV": -2.55, "lower_mark_eV": -4.6, "upper_mark_eV": -0.8}, "Ge 4s": {"electrons_per_atom": 1.4, "centre_eV": -9.59, "lower_mark_eV": -11.3, "upper_mark_eV": -5.1}, "Ge 4p": {"electrons_per_atom": 3.2, "centre_eV": -3.96, "lower_mark_eV": -6.6, "upper_mark_eV": -1.4}, "B 2p": {"electrons_per_atom": 2.7, "centre_eV": -3.98, "lower_mark_eV": -6.2, "upper_mark_eV": -1.6}}, "states_at_the_fermi_level_per_eV_per_atom": 0.47, "mean_states_per_eV_per_atom_in_ranges_from_the_fermi_level": {"−1.5 to 0 eV": 0.7, "−0.3 to 0 eV": 0.44, "0 to 0.3 eV": 0.7, "0 to 1.5 eV": 0.74}, "shares_at_the_fermi_level_percent": {"Fe 3d": 73, "Sc 3d": 8, "B 2p": 6, "Ge 4p": 3, "Ge 4s": 1, "the rest": 8}, "states_at_the_fermi_level_per_eV_per_atom_of_its_element": {"Sc 3d": 0.2, "Fe 3d": 0.69, "Ge 4s": 0.036, "Ge 4p": 0.16, "B 2p": 0.15}}, "structure": {"cell": {"a": 8.595, "c": 3.196}, "sites": [["Sc", "4g", 0.1789, 0.6789, 0], ["Fe", "2c", 0, 0.5, 0.5], ["Fe", "8j", 0.0654, 0.223, 0.5], ["Ge", "2a", 0, 0, 0], ["B", "4g", 0.382, 0.882, 0]], "relaxed_in": "r²SCAN", "starting_structure": "a calculated one from the Alexandria database"}, "ground_state": {"method": "r²SCAN", "program": "our DFT code", "energy_above_hull_meV_per_atom": 227, "magnetic_order": "ferromagnetic"}, "notes_on_the_results": {"notes": ["Within 1.5 eV of the Fermi level the density of states, per eV and atom and averaged over about 0.1 eV, is highest (0.87) at +0.35 eV. Within 1.5 eV of the Fermi level it is lowest (0.43) at −0.15 eV."]}, "run_times": {"this_property": ["Our DFT code, r²SCAN single point with density of states (20 atoms, 176 k-points, 1,344-point k-mesh for the density of states, spin-polarised): 53 s on 16 vCPUs (AMD EPYC)."]}}